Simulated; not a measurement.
{"material": "Bi(0001) on ScB₂(10−11) (aluminium diboride structure)", "family": "metal films on borides", "design": {"metal": "Bi(0001)", "substrate": "ScB2(10-11)"}, "interface": "Bi(0001) on ScB₂(10−11) (aluminium diboride structure)", "metal_structure": "α-arsenic", "model": "A clean film on a clean face, at 0 K. It is strained to a common cell with at least six of its atoms to a layer, and never to a smaller one or a multiple of that, even where the two lattices match, so it usually meets the face at many different sites. The work of adhesion is the work to part them, or twice the metal's surface energy if that is less. The contact angle follows from it by the Young–Dupré equation.", "method": "r²SCAN+rVV10 with PAW at 450 eV, in the DFT code. The learned potential PET-MAD searched for the face's reconstruction and the film's placing, and DFT relaxed the lowest that it found, with the ceramic's lower half held and the film's outer layers rigid. There is no dipole correction. Each material's crystal and surface energy, and an insulator's band edges, were calculated once beforehand, and aren't among this design's timed runs.", "check_against_measurements": {"summary": "The work of adhesion was compared with published wetting, mostly read at second hand (Samsonov 1973, Passerone 2006 and 2007, and others). Nearly all is of liquid drops, whose works were divided by 0.78, the median ratio of the liquids' measured tensions to the calculated surface energies. On 18 pairs, changes were 1.21 J/m² off, against 1.36 for predicting none. All 18 were calculated to wet fully, though 13 were measured at over 90°, perhaps on oxidised faces. Each value is then twice the metal's surface energy, whatever the substrate. With one disputed pair, Cu on TiB₂, the method is no better than predicting no change. The height is unchecked. Those pairs are all on TiB₂, ZrB₂ and HfB₂, so the other borides are unchecked, as are films of Sb, Bi and compounds.", "properties": {"work of adhesion": {"bar": "missed, with an error in a change of 1.21 J/m² where at most 0.45 was allowed, and 55% of signs right where 80% were needed", "least_change_taken_as_resolved": "1.3 J/m²"}}}, "known_limit": "The work to part is the strained film's, while the metal's surface energy is the unstrained one. The contact angle, the cap on the work of adhesion and any interface energy therefore mix the two, and may be biased where the strain changes the film's area by over 5%, as it does in this cell. The size of that bias wasn't calculated.", "warnings": ["There is no spin–orbit coupling, which weakens the bonds of metallic bismuth, and lowers the conduction edge of a compound of lead or bismuth."], "caution": "Some of these results are doubtful; see the notes after them.", "work_of_adhesion_J_per_m2": 0.62, "work_to_part_J_per_m2": 1.0, "work_to_part_before_sides_relax_J_per_m2": 1.36, "work_to_part_by_PET_MAD_J_per_m2": 0.84, "given_back_as_sides_relax_J_per_m2": {"film": 0.3, "ceramic": 0.07}, "contact_angle_degrees": 0, "metal_surface_energy_J_per_m2": 0.31, "ceramic_surface_energy_mean_of_both_faces_J_per_m2": 2.68, "first_layer_above_highest_ceramic_atom_angstrom": 2.41, "first_layer_to_nearest_ceramic_atom": {"Bi–B": {"least_angstrom": 2.44, "mean_angstrom": 2.77, "film_atoms": 6, "film_atoms_near_the_least": 4, "near_means_within_angstrom": 0.35}, "Bi–Sc": {"least_angstrom": 2.97, "mean_angstrom": 3.2, "film_atoms": 6, "film_atoms_near_the_least": 4, "near_means_within_angstrom": 0.35}}, "in_the_top_angstrom_of_a_cell_of_the_bare_face": "2 B and 1 Sc", "area_angstrom2": 111.7, "film_principal_strains": [0.0545, -0.0028], "angle_as_laid_between_film_shortest_in_plane_bond_and_face_shortest_repeat_degrees": 9.5, "k_mesh": [5, 1, 1], "crystals": ["ScB₂ is indexed in P6/mmm, with a = 3.139 Å, c = 3.518 Å, as DFT relaxed it. It started from the Crystallography Open Database's entry 1510831, which PET-MAD relaxed first.", "Bi is indexed in R-3m, with a = 4.521 Å, c = 12.034 Å, as DFT relaxed it. It started from the Crystallography Open Database's entry 9009658, which PET-MAD relaxed first."], "structure_relaxed_by_PET_MAD": {"cell_angstrom": [[-3.67, -2.96, 0.0], [15.701, -17.762, 0.0], [0.0, 0.0, 29.917]], "elements": ["B", "B", "B", "B", "B", "B", "B", "B", "Sc", "Sc", "Sc", "Sc", "Sc", "Sc", "Sc", "Sc", "B", "B", "B", "B", "B", "B", "B", "B", "B", "B", "B", "B", "B", "B", "B", "B", "Sc", "Sc", "Sc", "Sc", "Sc", "Sc", "Sc", "Sc", "B", "B", "B", "B", "B", "B", "B", "B", "B", "B", "B", "B", "B", "B", "B", "B", "Sc", "Sc", "Sc", "Sc", "Sc", "Sc", "Sc", "Sc", "B", "B", "B", "B", "B", "B", "B", "B", "B", "B", "B", "B", "B", "B", "B", "B", "Sc", "Sc", "Sc", "Sc", "Sc", "Sc", "Sc", "Sc", "B", "B", "B", "B", "B", "B", "B", "B", "Bi", "Bi", "Bi", "Bi", "Bi", "Bi", "Bi", "Bi", "Bi", "Bi", "Bi", "Bi", "Bi", "Bi", "Bi", "Bi", "Bi", "Bi", "Bi", "Bi", "Bi", "Bi", "Bi", "Bi", "Bi", "Bi", "Bi", "Bi", "Bi", "Bi", "Bi", "Bi", "Bi", "Bi", "Bi", "Bi"], "positions_angstrom": [[10.664, -14.545, 5.5], [9.619, -11.584, 5.5], [4.904, -11.584, 5.5], [3.859, -8.624, 5.5], [2.814, -5.664, 5.5], [1.769, -2.703, 5.5], [-2.946, -2.703, 5.5], [11.71, -17.505, 5.5], [9.405, -16.654, 5.573], [8.359, -13.694, 5.573], [7.314, -10.734, 5.573], [6.269, -7.773, 5.573], [1.554, -7.773, 5.573], [0.509, -4.813, 5.573], [-0.536, -1.853, 5.573], [14.12, -16.654, 5.573], [10.686, -12.872, 5.987], [5.971, -12.872, 5.987], [4.926, -9.912, 5.987], [3.881, -6.952, 5.987], [2.836, -3.991, 5.987], [-1.879, -3.991, 5.987], [12.777, -18.793, 5.987], [11.732, -15.833, 5.987], [8.132, -15.439, 7.416], [7.087, -12.479, 7.416], [6.042, -9.518, 7.416], [4.997, -6.558, 7.416], [0.282, -6.558, 7.416], [-0.763, -3.598, 7.416], [13.893, -18.399, 7.416], [12.847, -15.439, 7.416], [10.456, -14.62, 7.844], [9.41, -11.659, 7.844], [4.695, -11.659, 7.844], [3.65, -8.699, 7.844], [2.605, -5.739, 7.844], [1.56, -2.778, 7.844], [-3.155, -2.778, 7.844], [11.501, -17.58, 7.844], [9.14, -16.749, 8.146], [8.094, -13.789, 8.146], [7.049, -10.828, 8.146], [6.004, -7.868, 8.146], [1.289, -7.868, 8.146], [0.244, -4.908, 8.146], [-0.801, -1.948, 8.146], [13.854, -16.749, 8.146], [10.169, -16.386, 9.615], [9.118, -13.43, 9.616], [8.07, -10.468, 9.622], [3.366, -10.466, 9.639], [2.327, -7.503, 9.625], [1.27, -4.542, 9.609], [0.227, -1.581, 9.626], [11.217, -19.346, 9.621], [7.81, -15.557, 9.923], [6.765, -12.595, 9.916], [5.725, -9.637, 9.962], [4.688, -6.663, 9.948], [-0.032, -6.669, 9.896], [-1.085, -3.71, 9.951], [13.58, -18.506, 9.914], [12.525, -15.554, 9.906], [10.139, -14.732, 10.325], [9.086, -11.777, 10.319], [4.39, -11.779, 10.34], [3.357, -8.799, 10.352], [2.3, -5.84, 10.323], [1.246, -2.891, 10.317], [-3.462, -2.877, 10.344], [11.188, -17.695, 10.329], [11.205, -14.357, 11.783], [6.509, -14.354, 11.679], [5.458, -11.422, 11.777], [4.404, -8.424, 11.809], [3.37, -5.449, 11.748], [-1.353, -5.483, 11.721], [-2.405, -2.491, 11.807], [12.253, -17.31, 11.792], [9.876, -16.496, 12.144], [8.837, -13.54, 12.208], [7.816, -10.579, 12.214], [3.088, -10.547, 12.2], [2.043, -7.546, 12.192], [0.999, -4.64, 12.202], [-0.056, -1.66, 12.188], [10.908, -19.426, 12.185], [7.532, -15.66, 12.293], [6.509, -12.707, 12.295], [5.431, -9.743, 12.364], [4.388, -6.754, 12.354], [-0.325, -6.761, 12.254], [-1.368, -3.812, 12.333], [13.277, -18.6, 12.301], [12.233, -15.654, 12.265], [11.07, -20.792, 14.97], [10.52, -16.207, 15.055], [6.44, -14.509, 14.392], [5.53, -10.294, 14.788], [1.025, -8.935, 14.742], [14.486, -22.418, 14.608], [13.763, -20.163, 16.627], [9.446, -18.678, 16.555], [8.972, -13.948, 16.298], [4.476, -12.79, 16.368], [3.779, -8.383, 16.302], [13.86, -25.449, 15.305], [12.807, -22.683, 18.793], [12.025, -18.243, 18.793], [7.573, -16.763, 18.793], [6.791, -12.322, 18.793], [2.339, -10.842, 18.793], [1.557, -6.401, 18.793], [11.062, -20.71, 20.406], [10.28, -16.269, 20.406], [5.828, -14.789, 20.406], [5.046, -10.348, 20.406], [0.595, -8.868, 20.406], [15.514, -22.19, 20.406], [13.769, -20.216, 22.804], [9.318, -18.736, 22.804], [8.536, -14.296, 22.804], [4.084, -12.815, 22.804], [3.302, -8.375, 22.804], [14.551, -24.657, 22.804], [12.807, -22.683, 24.417], [12.025, -18.243, 24.417], [7.573, -16.763, 24.417], [6.791, -12.322, 24.417], [2.339, -10.842, 24.417], [1.557, -6.401, 24.417]]}, "structure_relaxed_by_DFT": {"cell_angstrom": [[-3.67, -2.96, 0.0], [15.701, -17.762, 0.0], [0.0, 0.0, 29.917]], "elements": ["B", "B", "B", "B", "B", "B", "B", "B", "Sc", "Sc", "Sc", "Sc", "Sc", "Sc", "Sc", "Sc", "B", "B", "B", "B", "B", "B", "B", "B", "B", "B", "B", "B", "B", "B", "B", "B", "Sc", "Sc", "Sc", "Sc", "Sc", "Sc", "Sc", "Sc", "B", "B", "B", "B", "B", "B", "B", "B", "B", "B", "B", "B", "B", "B", "B", "B", "Sc", "Sc", "Sc", "Sc", "Sc", "Sc", "Sc", "Sc", "B", "B", "B", "B", "B", "B", "B", "B", "B", "B", "B", "B", "B", "B", "B", "B", "Sc", "Sc", "Sc", "Sc", "Sc", "Sc", "Sc", "Sc", "B", "B", "B", "B", "B", "B", "B", "B", "Bi", "Bi", "Bi", "Bi", "Bi", "Bi", "Bi", "Bi", "Bi", "Bi", "Bi", "Bi", "Bi", "Bi", "Bi", "Bi", "Bi", "Bi", "Bi", "Bi", "Bi", "Bi", "Bi", "Bi", "Bi", "Bi", "Bi", "Bi", "Bi", "Bi", "Bi", "Bi", "Bi", "Bi", "Bi", "Bi"], "positions_angstrom": [[10.664, -14.545, 5.5], [9.619, -11.584, 5.5], [4.904, -11.584, 5.5], [3.859, -8.624, 5.5], [2.814, -5.664, 5.5], [1.769, -2.703, 5.5], [-2.946, -2.703, 5.5], [11.71, -17.505, 5.5], [9.405, -16.654, 5.573], [8.359, -13.694, 5.573], [7.314, -10.734, 5.573], [6.269, -7.773, 5.573], [1.554, -7.773, 5.573], [0.509, -4.813, 5.573], [-0.536, -1.853, 5.573], [14.12, -16.654, 5.573], [10.686, -12.872, 5.987], [5.971, -12.872, 5.987], [4.926, -9.912, 5.987], [3.881, -6.952, 5.987], [2.836, -3.991, 5.987], [-1.879, -3.991, 5.987], [12.777, -18.793, 5.987], [11.732, -15.833, 5.987], [8.132, -15.439, 7.416], [7.087, -12.479, 7.416], [6.042, -9.518, 7.416], [4.997, -6.558, 7.416], [0.282, -6.558, 7.416], [-0.763, -3.598, 7.416], [13.893, -18.399, 7.416], [12.847, -15.439, 7.416], [10.456, -14.62, 7.844], [9.41, -11.659, 7.844], [4.695, -11.659, 7.844], [3.65, -8.699, 7.844], [2.605, -5.739, 7.844], [1.56, -2.778, 7.844], [-3.155, -2.778, 7.844], [11.501, -17.58, 7.844], [9.14, -16.749, 8.146], [8.094, -13.789, 8.146], [7.049, -10.828, 8.146], [6.004, -7.868, 8.146], [1.289, -7.868, 8.146], [0.244, -4.908, 8.146], [-0.801, -1.948, 8.146], [13.854, -16.749, 8.146], [10.18, -16.383, 9.596], [9.123, -13.428, 9.597], [8.079, -10.463, 9.608], [3.375, -10.463, 9.628], [2.336, -7.5, 9.613], [1.288, -4.537, 9.601], [0.23, -1.582, 9.614], [11.224, -19.342, 9.606], [7.826, -15.56, 9.901], [6.783, -12.585, 9.901], [5.745, -9.632, 9.942], [4.712, -6.664, 9.938], [-0.01, -6.663, 9.881], [-1.068, -3.704, 9.937], [13.596, -18.503, 9.899], [12.538, -15.554, 9.89], [10.146, -14.728, 10.308], [9.104, -11.771, 10.295], [4.403, -11.773, 10.326], [3.365, -8.795, 10.339], [2.319, -5.838, 10.316], [1.258, -2.884, 10.301], [-3.461, -2.876, 10.329], [11.195, -17.688, 10.308], [11.24, -14.346, 11.715], [6.537, -14.346, 11.621], [5.483, -11.413, 11.712], [4.436, -8.413, 11.758], [3.4, -5.446, 11.697], [-1.33, -5.473, 11.664], [-2.382, -2.484, 11.751], [12.279, -17.3, 11.729], [9.889, -16.483, 12.134], [8.876, -13.532, 12.185], [7.829, -10.582, 12.202], [3.107, -10.557, 12.184], [2.059, -7.544, 12.195], [0.996, -4.64, 12.177], [-0.048, -1.661, 12.198], [10.925, -19.423, 12.173], [7.568, -15.634, 12.246], [6.537, -12.699, 12.269], [5.449, -9.736, 12.325], [4.424, -6.743, 12.312], [-0.318, -6.758, 12.228], [-1.35, -3.817, 12.298], [13.297, -18.599, 12.242], [12.268, -15.633, 12.232], [11.133, -20.694, 14.96], [10.5, -16.122, 15.02], [6.514, -14.475, 14.366], [5.51, -10.358, 14.733], [0.995, -9.05, 14.73], [14.373, -22.428, 14.59], [13.792, -20.09, 16.543], [9.432, -18.606, 16.496], [8.95, -13.88, 16.335], [4.449, -12.861, 16.332], [3.71, -8.504, 16.303], [13.794, -25.582, 15.069], [12.829, -22.626, 18.656], [12.047, -18.185, 18.656], [7.595, -16.705, 18.656], [6.813, -12.264, 18.656], [2.361, -10.784, 18.656], [1.579, -6.344, 18.656], [11.084, -20.652, 20.269], [10.302, -16.211, 20.269], [5.85, -14.731, 20.269], [5.068, -10.291, 20.269], [0.617, -8.811, 20.269], [15.536, -22.132, 20.269], [13.791, -20.159, 22.667], [9.34, -18.678, 22.667], [8.558, -14.238, 22.667], [4.106, -12.758, 22.667], [3.324, -8.317, 22.667], [14.573, -24.599, 22.667], [12.829, -22.626, 24.28], [12.047, -18.185, 24.28], [7.595, -16.705, 24.28], [6.813, -12.264, 24.28], [2.361, -10.784, 24.28], [1.579, -6.344, 24.28]]}, "work_of_adhesion_is_capped": "The calculated work to part is larger than the metal's own work of cohesion, so the work of adhesion is the latter. The work to part is the interface's, and a margin of under about 0.1 J/m² doesn't settle which would break first.", "notes_on_the_results": {"warnings": ["The first layer's atoms have moved sideways against one another by 0.6 Å in rms, so that layer has turned or rearranged under the rest of the film, and the results are for that structure. In PET-MAD this placing takes 0.84 J/m² to part, against a median of 0.84 for all 16."]}, "run_times": ["search of a film's placings with PET-MAD (132 atoms): 152 s on 16 vCPUs (AMD EPYC).", "r²SCAN+rVV10 relaxation of a slab, 5 runs (36 to 132 atoms): 32 to 348 s each on 16 vCPUs (AMD EPYC, Intel Xeon)."]}